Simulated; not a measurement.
{"formula": "AlPS4", "space_group": "I-4", "property": "electronic permittivity and Born charges", "method": {"name": "HSE06 perturbation theory, with the ions held, on the structure from r²SCAN", "program": "dft", "known_error": "In our tests of HSE06 on 19 crystals without moments, the electronic permittivity was typically 2% from the measured one, and at worst 35% too low."}, "notes": ["The indices and the reflectance, at normal incidence, hold well below the gap and above the vibrations, and the polarisability is by Clausius and Mossotti's relation. A single permittivity is a mean over directions, and the single index and the reflectance follow from the mean electronic permittivity. The principal indices are listed lowest first, and the birefringence is their spread.", "Tensors have x along a and y in the plane of a and b, and a Born tensor is that of the atom at its site's listed position, with a row for each direction of the field.", "The structure's stability wasn't tested in HSE06.", "The remaining notes are on the crystal's structure and ground state.", "The gap in r²SCAN is typically 20 to 30% too narrow, by our tests."], "caution": "Some of these results are doubtful; see the notes after them.", "values": {"electronic_permittivity": 4.57, "refractive_index": 2.14, "principal_refractive_indices": [2.129, 2.129, 2.151], "birefringence": 0.022, "reflectance_below_the_gap": 0.131, "electronic_polarisability_Å3_per_formula_unit": 17.7, "electronic_permittivity_tensor": [[4.53, 0, 0], [0, 4.53, 0], [0, 0, 4.63]], "born_charges_e": [{"site": "Al", "mean": 2.74, "tensor": [[2.71, 0.88, 0], [-0.88, 2.71, 0], [0, 0, 2.8]]}, {"site": "P", "mean": 2.88, "tensor": [[2.86, -0.81, 0], [0.81, 2.86, 0], [0, 0, 2.91]]}, {"site": "S", "mean": -1.41, "tensor": [[-1.79, 0.09, -0.73], [0.13, -1.0, 0.06], [-0.73, 0.02, -1.43]]}]}, "structure": {"cell": {"a": 5.605, "c": 8.714}, "sites": [["Al", "2a", 0, 0, 0], ["P", "2c", 0, 0.5, 0.25], ["S", "8g", 0.221, 0.2802, 0.374]], "relaxed_in": "r²SCAN", "starting_structure": "a calculated one from the Open Quantum Materials Database"}, "ground_state": {"method": "r²SCAN", "program": "dft", "energy_above_hull_meV_per_atom": 15, "magnetic_order": "none"}, "notes_on_the_results": {"notes": ["Those differ slightly, which adds to the error of any difference between the runs, and can by itself fail a check.", "The field's first k-mesh was too coarse, so HSE06's response is from a finer one.", "The remaining notes are on the crystal's structure and ground state.", "The crystal lies 15 meV per atom above another structure of this formula, one from the Materials Project in space group P-42c."]}, "run_times": {"this_property": ["HSE06 single point (6 atoms, 16 k-points): 6 s on 16 vCPUs (Intel Xeon).", "HSE06 DFPT permittivity and Born charges with their ground state (6 atoms, 16 k-points): 62 s on 16 vCPUs (Intel Xeon).", "HSE06 DFPT permittivity and Born charges with their ground state (6 atoms, 4×4×4 k-mesh, further k-points of its own for the field's response): 41 s on 16 vCPUs (Intel Xeon).", "Together these used 29 vCPU-minutes."]}}